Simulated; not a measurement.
{"formula": "BaCaF4", "space_group": "P4/mmm", "property": "spin–orbit splittings at the band edges", "method": {"name": "r²SCAN with spin–orbit coupling", "program": "dft", "known_error": "In our tests on 11 semiconductors with no atom heavier than tellurium, r²SCAN's split-off energies were typically 5% under the measured ones (in Carrier and Wei, arXiv:cond-mat/0403409), while its gaps are usually too narrow, and its spin splittings have had only one test against measurement (Sakano et al., arXiv:1205.3005)."}, "notes": ["The bands, and so the gap, were made self-consistent with spin–orbit coupling, with no atom moved.", "The crystal has an inversion, which with time reversal keeps every level twofold, so no band's spins are split.", "Coordinates of k are in the reciprocal axes of the conventional cell.", "The remaining notes are on the crystal's structure and ground state.", "The gap of a halide in r²SCAN is typically 25 to 35% too narrow, by our tests."], "structure": {"cell": {"a": 4.072, "c": 5.965}, "sites": [["Ba", "1a", 0, 0, 0], ["Ca", "1d", 0.5, 0.5, 0.5], ["F", "4i", 0, 0.5, 0.2772]], "relaxed_in": "r²SCAN", "starting_structure": "a calculated one from the Alexandria database"}, "values": {"r²SCAN_gap_without_the_coupling_eV": 6.78, "r²SCAN_gap_with_the_coupling_eV": 6.77, "valence_top_at": "near k = (0.33, 0.33, 0.5)", "conduction_bottom_at": "Γ", "valence_spin_splitting_meV": 0, "valence_spin_splitting_coefficient_α_eV_Å": 0, "conduction_spin_splitting_meV": 0, "conduction_spin_splitting_coefficient_α_eV_Å": 0}, "ground_state": {"method": "r²SCAN", "program": "dft", "energy_above_hull_meV_per_atom": 63, "magnetic_order": "none"}, "notes_on_the_results": {"notes": ["Without the coupling, neither edge is a threefold level that lies clear of the other bands, so no split-off energy is given."]}, "run_times": {"this_property": ["r²SCAN+SOC single point with band energies (6 atoms, 96 k-points, with a search for the band edges over many further k-points): 6 s on 16 vCPUs (AMD EPYC)."]}}